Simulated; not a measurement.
{"formula": "EuWO4", "space_group": "I4_1/a", "property": "relaxed structure and ground state", "method": {"name": "r²SCAN+rVV10", "program": "dft", "spin_orbit_shift_from": {"band gap": "r²SCAN+rVV10+SOC", "formation energy": "r²SCAN+rVV10+SOC"}, "in_general": "The crystal is relaxed with density functional theory in a plane-wave PAW code, using r²SCAN+rVV10, with spin. That is r²SCAN, a meta-GGA functional, with the nonlocal rVV10 term for dispersion forces. DFT starts from a learned potential's guess (PET-MAD or PET-OMat) where that lies near the starting structure, and from the starting structure too where the guess goes far. A few collinear magnetic orders are tried wherever a moment survives, and the relaxation keeps the starting symmetry unless such an order lowers it. All this is at 0 K, for perfectly ordered crystals, without zero-point energy, spin–orbit coupling or a Hubbard U.", "caveats": ["r²SCAN can make the volume of a compound of divalent Eu 5% too small. It also binds trivalent Eu too weakly, by about 0.6 eV for each Eu atom beyond its usual error, in our test against measurement."]}, "notes": ["r²SCAN can make the volume of a compound of divalent Eu 5% too small. It also binds trivalent Eu too weakly, by about 0.6 eV for each Eu atom beyond its usual error, in our test against measurement."], "caution": "Some of these results are doubtful; see the notes after them.", "values": {"volume_Å3_per_atom": 13.86, "density_g_per_cm3": 7.99, "formation_energy_eV_per_atom": -2.903, "cohesive_energy_eV_per_atom": 6.6, "band_gap_eV": 0.21, "least_direct_gap_eV": 0.21, "formation_energy_with_spin_orbit_eV_per_atom": -2.895, "band_gap_with_spin_orbit_eV": 0.11, "magnetic_order": "ferromagnetic", "net_spin_moment_μB_per_formula_unit": 7.0, "largest_atomic_spin_moment_μB": 6.63}, "structure": {"origin_choice": 2, "cell": {"a": 5.349, "c": 11.625}, "sites": [["Eu", "4a", 0, 0.25, 0.125], ["W", "4b", 0, 0.25, 0.625], ["O", "16f", 0.1504, 0.0118, 0.7093]], "relaxed_in": "r²SCAN+rVV10", "starting_structure": "a calculated one from the Open Quantum Materials Database", "before_relaxation": {"space_group": "I4_1/a", "origin_choice": 2, "cell": {"a": 5.283, "c": 11.446}, "sites": [["Eu", "4a", 0, 0.25, 0.125], ["W", "4b", 0, 0.25, 0.625], ["O", "16f", 0.154, 0.0097, 0.7117]]}}, "notes_on_the_results": {"notes": ["Relaxed EuWO₄: space group I4_1/a, 12 atoms in the primitive cell, 13.86 Å³ per atom, 7.99 g/cm³", "Neighbours: Eu has 8 O (4 at 2.51 and 4 at 2.53 Å) [EuO₈ triangular dodecahedron]. W has 4 O at 1.80 Å [WO₄ tetrahedron, angles 107 to 114°]. O has 1 W at 1.80 Å and 2 Eu at 2.51 and 2.53 Å. The shortest Eu–W distance is 3.78 Å, Eu–Eu 3.95 Å and W–W 3.95 Å.", "Formation energy: −2.903 eV per atom, from distorted bcc Eu (space group Cmme, antiferromagnetic in r²SCAN+rVV10), bcc W (space group Im-3m) and O₂ molecules.", "Magnetism: ferromagnetic, with a net moment of 7.00 μB per formula unit (μ₀M = 0.981 T). The moments within atomic spheres, whose radii are about 0.4 of each atom's shortest bond and so grow with it, are Eu 6.63, W 0.07 μB.", "This is the lowest state found from seven collinear starts. On the structure relaxed from parallel spins, rougher runs with fewer k-points give the states these energies in meV per Eu, by the share of Eu–Eu pairs that are opposed: parallel, 0; 1/4 at 3.95 Å, half at 5.35 Å and half at 6.65 Å, +5.2; half at 3.95 Å, none at 5.35 Å and half at 6.65 Å, +5.7; 1/4 at 3.95 Å, half at 5.35 Å and 3/4 at 6.65 Å, +6.6; all at 3.95 Å, none at 5.35 Å and all at 6.65 Å, +7.9. With the full k-points, and relaxed only where that promised a gain, the best other state of short period lies 5.7 meV per Eu higher. An order that turns over less often, as with two layers up and two down, or unevenly, as with one spin in four, lies closer to parallel spins, at +5.2 meV per Eu with the full k-points, but isn't counted as the best other state. The list leaves out further states, from +7.1 up.", "Band gap (r²SCAN+rVV10): 0.21 eV, direct, at Γ. Both edges belong to the majority spin. The valence bands are as high at a point near k = (0.45, 0.5, 0), to within 0.01 eV. But r²SCAN puts europium's filled 4f states too high, so the real gap may be much wider. Here k is in the reciprocal axes of the conventional cell.", "Band gap in r²SCAN+rVV10, with spin–orbit coupling: 0.11 eV, against 0.21 eV without it. The gaps alone don't show whether the coupling has inverted the bands.", "Spin moments in μB with the coupling (and without it, on the same k-mesh), started from the ground state's own along c: Eu 6.59 (6.63), net 6.97 (7.00) per formula unit. Orbital moments aren't counted.", "In r²SCAN+rVV10 the coupling raises the formation energy by 0.008 eV per atom, to −2.895."], "on_the_method": {"caveats": ["The valence bands are as high at a point near k = (0.45, 0.5, 0), to within 0.01 eV. But r²SCAN puts europium's filled 4f states too high, so the real gap may be much wider."]}}, "run_times": {"this_calculation": ["The learned potential PET-OMat, first guess at the structure, which DFT may not use (12 atoms): 13 s on 4 vCPUs (AMD EPYC).", "r²SCAN+rVV10 single point, 5 runs (12 atoms, spin-polarised): from 12 s (75 k-points) to 25 s (75 k-points, light settings) on 4 vCPUs (Intel Xeon), summing to 1.7 min.", "r²SCAN+rVV10 single point, 10 runs (spin-polarised): from 5 s (12 atoms, 256 k-points) to 57 s (48 atoms, 108 k-points) on 16 vCPUs (AMD EPYC), summing to 2.9 min.", "r²SCAN+rVV10 relaxation (12 atoms, 128 k-points, spin-polarised, 6 steps): 14 s on 16 vCPUs (AMD EPYC).", "r²SCAN+rVV10 single point with band energies, 3 runs (12 atoms, 432 k-points, spin-polarised): from 8 s (bands at 9 k-points) to 15 s (bands at 15 k-points) on 16 vCPUs, summing to 35 s.", "r²SCAN+rVV10+SOC single point with band energies, 2 runs (12 atoms, 75 k-points): 37 s (bands at 10 k-points) and 88 s (with a search for the band edges over many further k-points) on 16 vCPUs (AMD EPYC).", "Together these used 1.7 vCPU-hours."]}}